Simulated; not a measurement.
{"formula": "SrCaMg30O32", "space_group": "P4/mmm", "property": "Bader charges", "method": {"name": "r²SCAN, with Bader's analysis of the density", "program": "our DFT code", "known_error": "In our tests on over 100 crystals, our DFT code's and VASP's mean charges of an element differed by 0.01 e in the median, and by about 0.3 e at most, in perchlorates, where our DFT code's match a calculation with all the electrons."}, "notes": ["Sites are numbered by element in the order of the structure's list, and are given only where an element's atoms differ by 0.05 e or more.", "A Bader charge is not an oxidation state: in a salt it's usually smaller, and in an alloy it also counts how the atoms share the space.", "Our own script averages the atoms' charges, and gives any maximum of the density on a bond between two like atoms of a non-metal or metalloid to those atoms.", "The remaining notes are on the crystal's structure and ground state.", "The gap in r²SCAN is typically 20 to 30% too narrow, by our tests."], "caution": "The crystal's structure or ground state is in some doubt; see the notes after the results.", "values": {"mean_charges_e": {"Sr": 1.46, "Ca": 1.47, "Mg": 1.74, "O": -1.73}, "charges_of_unlike_sites_e": {"O1": -1.69, "O2": -1.7, "O3": -1.74, "O4": -1.69, "O5": -1.74, "O6": -1.69, "O7": -1.74, "O8": -1.75}, "mean_basin_volumes_Å3": {"Sr": 13.1, "Ca": 9.8, "Mg": 4.6, "O": 14.5}}, "structure": {"cell": {"a": 8.54, "c": 8.536}, "sites": [["Sr", "1a", 0, 0, 0], ["Ca", "1c", 0.5, 0.5, 0], ["Mg", "1b", 0, 0, 0.5], ["Mg", "1d", 0.5, 0.5, 0.5], ["Mg", "2e", 0, 0.5, 0.5], ["Mg", "2f", 0, 0.5, 0], ["Mg", "4j", 0.2521, 0.2521, 0], ["Mg", "4k", 0.2502, 0.2502, 0.5], ["Mg", "8s", 0.2549, 0, 0.2555], ["Mg", "8t", 0.2473, 0.5, 0.2536], ["O", "2g", 0, 0, 0.2705], ["O", "2h", 0.5, 0.5, 0.2628], ["O", "4i", 0, 0.5, 0.256], ["O", "4l", 0.269, 0, 0], ["O", "4m", 0.2532, 0, 0.5], ["O", "4n", 0.2403, 0.5, 0], ["O", "4o", 0.2489, 0.5, 0.5], ["O", "8r", 0.2499, 0.2499, 0.25]], "relaxed_in": "r²SCAN", "starting_structure": "a calculated one from the Materials Project"}, "ground_state": {"method": "r²SCAN", "program": "our DFT code", "energy_above_hull_meV_per_atom": 58, "magnetic_order": "none"}, "notes_on_the_results": {"notes": ["The remaining notes are on the crystal's structure and ground state.", "Learned potentials relaxed some other structures of this formula and put them higher, and DFT didn't calculate them, so one may still be lower."]}, "run_times": {"this_property": ["Our DFT code, r²SCAN single point with Bader charges (64 atoms, 54 k-points): 11 s on 16 vCPUs (AMD EPYC)."]}}